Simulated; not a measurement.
{"formula": "Sc2MgCo2", "space_group": "Immm", "property": "magnetocrystalline anisotropy and orbital moments", "method": {"name": "r²SCAN with spin–orbit coupling, in the projected form, by second variation, summed by tetrahedra", "program": "dft", "known_error": "On 20 ferromagnetic metals in our tests, given their measured structures and orders, it had the measured easy direction for 16 and the anisotropy constant within a factor of two for 10, but another order can reverse its sign. r²SCAN has no unique form for spins that can tilt. On 60 random magnets with small cells, in the DFT code but with smearing, older PAW data and coarser k-meshes, the spin–orbit part in its multicollinear form, which we trust less, differed from the projected form's by a median of 21%, and had the other sign for 6. In the projected form, second variation came within 10% of self-consistent runs for 56 of the 58 of those that had both."}, "notes": ["The anisotropy is for 0 K, and includes the dipolar energy. We haven't tested the orbital moments against measurements.", "The remaining notes are on the crystal's structure and ground state.", "r²SCAN puts the magnetic metals Cr, Fe and Co too low in energy beside many of their compounds, so one that has been made can seem unstable, most of all where that element is among its competing phases.", "r²SCAN can give a metal moments that are too large, or that the real one lacks, and can choose the wrong order."], "caution": "The crystal's structure or ground state is in some doubt; see the notes after the results.", "structure": {"cell": {"a": 4.152, "b": 5.416, "c": 7.553}, "sites": [["Sc", "4i", 0, 0, 0.2925], ["Mg", "2b", 0, 0.5, 0.5], ["Co", "4g", 0, 0.2979, 0]], "relaxed_in": "r²SCAN", "starting_structure": "a calculated one from the Alexandria database"}, "values": {"anisotropy_constant_MJ_per_m3": 0.1, "anisotropy_energy_meV_per_magnetic_atom": 0.027, "easy_axis": "[0.09 1 0]", "hard_axis": "c", "direction_is_clear_of_the_k_point_error": true, "orbital_moments_μB": {"spins along [0.09 1 0]": {"Co": 0.055}, "spins along [1 −0.05 0]": {"Co": 0.048}}}, "ground_state": {"method": "r²SCAN", "program": "dft", "energy_above_hull_meV_per_atom": 137, "magnetic_order": "antiferromagnetic"}, "notes_on_the_results": {"notes": ["In the calculated order, spins are parallel out to 2.19 Å, and opposed in all of the Co–Co pairs at 3.23 Å and in all at 4.15 Å. The real crystal's pattern can be another.", "Spin–orbit coupling is added to the collinear state by second variation. In r²SCAN the spin moments within atomic spheres are Co ±1.06 μB.", "The easiest direction is [0.09 1 0]. Spins along [1 −0.05 0] cost 0.0266 meV per magnetic atom more, and along c, the hardest, 0.0564. The barrier between the first two is K = 0.100 MJ/m³, to within about 0.008 from the k-points and how they are summed. The order has less symmetry than the crystal, and this is for the domain whose spins are reversed by the shortest step along [1 −1 1] and kept by that along [111].", "In meV per magnetic atom, the energy along [1 −0.05 0] less that along [0.09 1 0] is made of +0.0167 from spin–orbit coupling in second variation with smearing, +0.0019 from removing the smearing and +0.0080 from the dipolar fields between the atoms (without a sample's shape). Half the change in each element's spin–orbit energy is Sc +0.0089, Mg −0.0004, Co +0.0078. That splits what two elements cause together equally between them, and would add up to the first part if second order were exact.", "Orbital moments are means over a site's atoms, projected on orthogonalised (Löwdin) atomic orbitals, in second variation, and positive where parallel to the atom's spin.", "The dipolar part is summed over the spin density of the run without spin–orbit coupling. It leaves out each atom's field on itself, taking an atom to be all the points that lie nearest to it. With touching spheres as the atoms, it would be +0.0106 meV per magnetic atom, in place of +0.0080.", "In its projected form, r²SCAN sees the spin density only along the direction that is being tested, so a tilt of the spins away from that direction has no exchange field.", "The finest k-mesh has 2,400 points. The directions' energies are summed on it by tetrahedra, which have no smearing but converge more slowly with the k-mesh. The density, the spin and orbital moments and the elements' shares have a Gaussian smearing of 0.1 eV. The PAW data and the cutoff, of 561 eV, are the defaults of the DFT code.", "The remaining notes are on the crystal's structure and ground state.", "In its magnetic order, a distortion strains the crystal by up to 0.2%, which is averaged out in the structure that is given."]}, "run_times": {"this_property": ["r²SCAN single point (10 atoms, 300 k-points, spin-polarised): 33 s on 8 vCPUs (Intel Xeon).", "NumPy and SciPy, dipolar sum over the spin density: 4 s on 8 vCPUs (Intel Xeon).", "r²SCAN single point with force-theorem magnetic anisotropy, continued from the converged state (10 atoms, 300 k-points, 2,400-point k-mesh for the non-self-consistent bands, spin-polarised): 5.6 min on 8 vCPUs (Intel Xeon).", "Together these used 50 vCPU-minutes."]}}